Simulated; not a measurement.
{"formula": "C24H26N2O2Si2", "space_group": "P-1", "property": "orbital make-up of the electronic states", "method": {"name": "r²SCAN+rVV10, with Löwdin's projections of the states", "program": "our DFT code", "known_error": "In our tests on 61 crystals, our DFT code and VASP agreed within 0.05 eV on a centre and 1 point on a share nine times in ten, but another choice of orbitals often changes a share by 10 to 60% of itself, and typically moves a centre by 0.1 eV, or by 0.3 for an early metal's d and 0.7 for a metal's p."}, "notes": ["Our DFT code projects the states on free atoms' orbitals, made orthogonal by Löwdin's method, and our own script averages over energy, so counts and shares are approximate.", "A shell's centre is the mean energy of the middle 80% of its filled states, over all its element's atoms, and its marks are the means around their 10% and 90% points. Its count includes its share of the bonds, so a formally empty shell has one too.", "What a shell has below the lowest energy that is counted, as in the 2s bands of N, O and F, is left out, so its count can be short.", "Energies are from the valence-band top, and states are counted down to −12 eV. A shell may have gaps between its marks, so its centre is a mean and needn't be a level. Weight in a distant band can pull a mark far out, and the centre too.", "The shares of the highest filled and the lowest empty state are means over any states that are degenerate with them. Those within 0.3 eV can differ, since a flatter band nearby can outweigh that state.", "The rest of the states lies in shells that aren't named, such as most elements' outer s, or in no orbital, as between the atoms.", "The remaining notes are on the crystal's structure and ground state.", "In a crystal of molecules, the gap in r²SCAN+rVV10 was typically 35 to 45% narrower than by G₀W₀ in our tests."], "values": {"filled_shells": {"N 2p": {"electrons_per_atom": 3.6, "centre_eV": -3.85, "lower_mark_eV": -9.1, "upper_mark_eV": -1.6}, "H 1s": {"electrons_per_atom": 0.6, "centre_eV": -4.91, "lower_mark_eV": -9.6, "upper_mark_eV": -2.8}, "Si 3p": {"electrons_per_atom": 1.6, "centre_eV": -3.64, "lower_mark_eV": -8.9, "upper_mark_eV": -1.7}, "C 2p": {"electrons_per_atom": 2.9, "centre_eV": -4.29, "lower_mark_eV": -8.7, "upper_mark_eV": -1.2}, "O 2p": {"electrons_per_atom": 4.1, "centre_eV": -5.88, "lower_mark_eV": -9.7, "upper_mark_eV": -2.6}}, "shares_within_0.3_eV_of_the_valence_band_top_percent": {"C 2p": 89, "N 2p": 9, "the rest": 1}, "shares_within_0.3_eV_of_the_conduction_band_bottom_percent": {"C 2p": 79, "N 2p": 10, "O 2p": 5, "Si 3p": 1, "H 1s": 1, "the rest": 4}, "shares_of_the_highest_filled_state_percent": {"C 2p": 88, "N 2p": 9, "H 1s": 1, "the rest": 1}, "shares_of_the_lowest_empty_state_percent": {"C 2p": 78, "N 2p": 10, "O 2p": 5, "Si 3p": 1, "H 1s": 1, "the rest": 4}}, "structure": {"cell": {"a": 6.102, "b": 9.173, "c": 11.149, "alpha": 73.53, "beta": 72.64, "gamma": 84.26}, "sites": [["N", "2i", 0.1993, -0.0073, 0.3633], ["H", "2i", 0.0733, 0.2241, 0.5248], ["H", "2i", 0.09, 0.5517, 0.8633], ["H", "2i", 0.1688, 0.5043, 0.7128], ["H", "2i", 0.1839, 0.0236, 0.8418], ["H", "2i", 0.2065, 0.7884, 0.6114], ["H", "2i", 0.2404, 0.1755, 0.6989], ["H", "2i", 0.2692, 0.6969, 0.1734], ["H", "2i", 0.291, 0.8548, 0.0358], ["H", "2i", 0.3276, 0.6684, 0.0162], ["H", "2i", 0.3199, 0.6814, 0.3959], ["H", "2i", 0.3966, 0.4056, 0.4194], ["H", "2i", 0.3694, 0.4793, 0.8043], ["H", "2i", 0.4315, 0.1349, 0.7974], ["Si", "2i", 0.0846, 0.2727, 0.8925], ["C", "2i", 0.0427, 0.3452, 0.5128], ["C", "2i", 0.1464, 0.2112, 0.0522], ["C", "2i", 0.18, 0.6017, 0.4415], ["C", "2i", 0.1884, 0.4707, 0.8115], ["C", "2i", 0.2304, 0.7382, 0.0797], ["C", "2i", 0.2228, 0.4469, 0.4543], ["C", "2i", 0.2042, 0.1643, 0.1521], ["C", "2i", 0.251, 0.1385, 0.7992], ["C", "2i", 0.2787, 0.108, 0.264], ["C", "2i", 0.3311, 0.8776, 0.5635], ["C", "2i", 0.3364, 0.9817, 0.444], ["C", "2i", 0.4996, 0.9019, 0.6144], ["O", "2i", 0.4618, 0.1792, 0.2704]], "relaxed_in": "r²SCAN+rVV10", "starting_structure": "a measured one from the Crystallography Open Database"}, "ground_state": {"method": "r²SCAN+rVV10", "program": "our DFT code", "energy_above_hull_meV_per_atom": 318, "magnetic_order": "none"}, "notes_on_the_results": {"notes": ["The remaining notes are on the crystal's structure and ground state.", "Its volume ends 6% smaller than in the measured structure from which it began. The calculation leaves out thermal and zero-point expansion."]}, "run_times": {"this_property": ["Our DFT code, r²SCAN+rVV10 single point with density of states (56 atoms, 45 k-points, 420-point k-mesh for the density of states): 2.1 min on 16 vCPUs (AMD EPYC)."]}}